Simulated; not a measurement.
{"formula": "Cs3La2PuSe6", "space_group": "C2/m", "property": "electric field gradients and quadrupole couplings", "method": {"name": "r²SCAN+rVV10", "program": "dft", "known_error": "In our tests on 74 crystals, none a known magnet or with a U, 83 quadrupole couplings lay typically 10% from the measured ones, but small ones can be far off, and in four salts with nearly degenerate d orbitals Fe's Mössbauer splittings were mostly 1.6 to 3 times too large."}, "notes": ["The gradients are for atoms at rest. Vzz is the tensor's principal value of largest size. A coupling is the size of eQVzz/h, for the isotope's tabulated quadrupole moment Q (Stone, IAEA, INDC(NDS)-0833, 2021). A site's number counts its element's sites in the structure's order.", "Spin–orbit coupling is left out, which can move the gradients at and beside Pu. In our tests it moved some heavy elements' by next to nothing, and Bi's in Bi₂Se₃ by over half.", "The gradients are those of the magnetic state, whose order, uneven filling of the orbitals or slight distortion can give a site a gradient or an asymmetry that the structure's symmetry forbids. Where it makes a site's atoms differ, the largest is given. An NQR line leaves out the hyperfine field of that order, which would split it.", "The remaining notes are on the crystal's structure and ground state.", "A partly filled 5f shell has several states in r²SCAN, and a calculation can end in one that is up to 0.1 eV per atom above the lowest, with another gap and another ranking of the magnetic orders.", "r²SCAN puts the filled 5f levels of plutonium too high and the empty ones too low, so the real gap may be much wider than r²SCAN's.", "With spin–orbit coupling a gap in r²SCAN+rVV10 is usually too narrow, so it needn't be nearer the real one than the gap without.", "r²SCAN+rVV10 can choose the wrong magnetic order, or give one to a crystal that really has none."], "caution": "The crystal's structure or ground state is in some doubt; see the notes after the results.", "structure": {"cell": {"a": 7.661, "b": 13.225, "c": 8.689, "beta": 107.09}, "sites": [["Cs", "2a", 0, 0, 0], ["Cs", "4g", 0, 0.3315, 0], ["La", "4h", 0, 0.1665, 0.5], ["Pu", "2d", 0, 0.5, 0.5], ["Se", "4i", 0.2372, 0, 0.6923], ["Se", "8j", 0.2272, 0.3368, 0.6912]], "relaxed_in": "r²SCAN+rVV10", "starting_structure": "a calculated one from the Alexandria database"}, "values": {"sites": {"Cs1": {"Vzz_1e21_V_per_m2": -12.2, "asymmetry": 0.02, "isotope": "133Cs", "quadrupole_coupling_size_MHz": 1.01, "highest_NQR_line_MHz": 0.217}, "Cs2": {"Vzz_1e21_V_per_m2": -12.0, "asymmetry": 0.01, "isotope": "133Cs", "quadrupole_coupling_size_MHz": 0.996, "highest_NQR_line_MHz": 0.213}, "La": {"Vzz_1e21_V_per_m2": 5.07, "asymmetry": 0.01, "Vzz_axis": "at 58° to its shortest bond (to Se)", "isotope": "139La", "quadrupole_coupling_size_MHz": 25.2, "highest_NQR_line_MHz": 5.41}, "Pu": {"Vzz_1e21_V_per_m2": null}, "Se1": {"Vzz_1e21_V_per_m2": 1.02, "asymmetry": 0.47}, "Se2": {"Vzz_1e21_V_per_m2": 1.62, "asymmetry": 0.2}}}, "ground_state": {"method": "r²SCAN+rVV10", "program": "dft", "energy_above_hull_meV_per_atom": 3, "magnetic_order": "ferromagnetic", "kind_of_order_is_decided_in_this_method": false}, "notes_on_the_results": {"notes": ["In 10²¹ V/m², Vzz comes out as +10.5 (asymmetry 0.52) at Pu. That isn't given as a value, since the f shell may be partly filled, and this calculation can't be relied on for which of its orbitals are filled.", "The remaining notes are on the crystal's structure and ground state.", "The ground state's moments on plutonium are the spins alone, without the orbital moments that spin–orbit coupling brings. The real moments on plutonium, and their order, may be quite different, or they may vanish.", "The magnetic order is undecided, since the lowest states are too close to rank with confidence."]}, "run_times": {"this_property": ["r²SCAN+rVV10 single point with electric field gradients (12 atoms, 96 k-points, spin-polarised): 2.0 min on 16 vCPUs (Intel Xeon)."]}}